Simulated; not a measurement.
{"molecule": "Sc(tBu)Cl2", "what": "How (tert-butyl)dichloroscandium ionises, takes up an electron and breaks into ions, in the gas", "formula": "C4H9Cl2Sc", "ligands": {"tBu": "tert-butyl"}, "about": "Each species is calculated as one molecule in vacuum, in its lowest form found. Molecules are chosen to fill series, and some have never been made.", "note": "Sc(tBu)Cl2 has 1 further Sc–C contact at a bonding distance (2.39 Å).", "series": ["The ions of M(tBu)Cl2, in the gas", "The ions of ScCl2X, in the gas", "Ions by the loss of tBu from M(tBu)Cl2, in the gas", "Ions by the loss of X from ScCl2X, in the gas", "Ions by the loss of Cl from M(tBu)Cl2, in the gas", "Ions by the loss of Cl from ScCl2X, in the gas"], "method": {"program": "PySCF 2.15.1, with density fitting. Our own code converges most of its orbitals, by direct minimisation, moves the atoms, and does some of its sums in a faster order.", "structures": "Relaxed in ωB97X-D3(BJ) and def2-TZVP (def2-SVP on C and H past 12 atoms), with core potentials beyond Kr, and with diffuse s and p functions for an anion. Differences of its forces gave the harmonic vibrations. Hirshfeld's charges and spins rest on spherical, spin-restricted Hartree–Fock atoms in their ground configurations, with fractional fillings.", "search": "A neutral's shapes, conformers and spins were searched with the learned potential OrbMol-v2, and then with DFT. Each ion was relaxed in its likely spins, first in def2-SVP, from the neutral's structure, from forms that the potential proposed and, with up to 8 atoms, from stretched and bent ones. It's the lowest form that any start reached, even if its bonds changed. Other isomers weren't searched for, and may lie lower.", "energies": "Differences of single points on those structures, with all electrons and scalar relativity (X2C), in x2c-TZVPPall with diffuse s, p and d functions (on H, x2c-TZVPall with a diffuse s). Each electronic state is the lowest found in ωB97X-D3(BJ), and the other methods start from it. Open shells are unrestricted, and so is a singlet where that was found to lower it. The main method is ωB97M-V, whose VV10 term is added after convergence, and B2GP-PLYP is a double hybrid. Each species has the spin that is lowest in ωB97M-V, unless all three other functionals put another lower. PBE0, and r²SCAN more so, tend to spread a hole or an extra electron too widely, which makes such ions too stable. An anion counts only if it holds its electron, in ωB97M-V and at its own structure, since the energy of one that doesn't depends on the basis.", "CCSD(T)": "On BHandHLYP's determinant of the same state, in x2c-QZVPPall with diffuse s to f functions (on H, x2c-TZVPPall with diffuse s and p). The empty orbitals are cut to the natural ones with fillings over about 10⁻⁴, and MP2 adds the rest. The valence is correlated, with the outer core of groups 1 to 12 and the filled d shell of groups 13 and 14. It isn't extrapolated to a complete basis.", "shared_terms": "Every method's value includes the same spin–orbit shift, from two-component X2C with Boettger's screening, in a split-valence basis, with 30% exact and 70% non-collinear Slater exchange, whose spin part is scaled where a transition metal's spin would otherwise change. In tests that scaling itself lowered a state by up to 0.14 eV (2% of an ionisation energy), and which states had it isn't recorded. The shift can also miss much of a degenerate level's lowering, which matters most in small radicals of heavy metals. Adiabatic values and thresholds are for 0 K, with the same unscaled zero-point energies. Vertical ones have none. An affinity is positive where the anion lies below the neutral.", "neutrals_whose_search_was_refined_in_PBE0-D3(BJ)_in_dft": ["Sc(tBu)Cl2", "ScCl2", "tBu"]}, "checks_against_measurements": ["On 24 measured vertical ionisation energies of transition metals' compounds (d⁰ and d¹⁰ halides and oxides, metallocenes and two carbonyls), ωB97M-V is off by a mean of 0.22 eV (2.3%), which passes the limit of 5% that was set beforehand, as do its trends. It had no case like this one, so this counts as unchecked.", "On 23 measured adiabatic ionisation energies of transition metals' compounds (small oxides, carbonyls, Cp compounds and three monofluorides), ωB97M-V is off by a mean of 0.22 eV (2.9%), which passes the limit of 5% that was set beforehand, as do its trends. It had no case like this one, so this counts as unchecked.", "On 36 measured adiabatic electron affinities of transition metals' compounds (mostly oxides and carbonyls, with only two halides), ωB97M-V is off by a mean of 0.20 eV (9.8%), which passes the limit of 12% that was set beforehand, as do its trends. It had no case like this one, so this counts as unchecked.", "On 14 measured vertical detachment energies (two thirds of them of metal halides' closed-shell anions), ωB97M-V is off by a mean of 0.13 eV (2.7%), but that is too few to judge. It gave no value for 1 more. Its mean signed error is -2.0%, and its largest is 0.22 eV. Its differences between related molecules are 17% off, and 5 of the 5 that are clearly not zero have the right sign. The other methods' mean errors are PBE0-D3(BJ) 11.1% on 14, r²SCAN-D4 15.0% on 14, B2GP-PLYP-D3(BJ) 5.4% on 14, CCSD(T) 1.2% on 14.", "On 16 measured thresholds of dissociative ionisation (of halomethanes, three hydrides and three carbonyls), ωB97M-V is off by a mean of 0.25 eV (2.1%), which passes the limit of 3% that was set beforehand, as do its trends. It had no case like this one, so this counts as unchecked.", "Vertical affinities and the other thresholds have no check of their own."], "check_of_the_search": "120 of these molecules, of up to 25 atoms, were drawn at random and calculated again from other starts, with twice the search. Of 63 main-group ones, 59 kept their ionisation energies and adiabatic affinity within 0.05 eV (about 0.5% of an ionisation energy), and in 1 a value changed by over 0.2 eV or only one search found the ion. Of 57 with a transition metal, 54 kept their ionisation energies and adiabatic affinity within 0.05 eV (about 0.5% of an ionisation energy), and in none a value changed by over 0.2 eV or only one search found the ion.", "check_in_a_second_code": "Psi4 1.11 repeated ωB97M-V's single points for 56 small molecules drawn at random, from its own first guess and with no search for the electronic state. Of 99 adiabatic ionisation energies and affinities, 88 agree within 0.02 eV (about 0.2% of an ionisation energy, or 1% of an affinity), and 9 differ by over 0.1 eV. In 8 of those Psi4's total energies are the higher, as they would be if it stopped in a higher state. The median difference is 0.3 meV. ", "doubts": ["Some of these results are doubtful; see the notes after them."], "ionisation": {"vertical_ionisation_energy": {"eV": {"ωB97M-V": 8.42, "PBE0-D3(BJ)": 8.25, "r²SCAN-D4": 8.11, "B2GP-PLYP-D3(BJ)": 8.35, "CCSD(T)": 8.44}, "agreement": "They agree on its sign, and span 0.33 eV (4% of ωB97M-V's).", "of_which_eV": {"spin–orbit": 0.0}}, "adiabatic_ionisation_energy": {"eV": {"ωB97M-V": 7.65, "PBE0-D3(BJ)": 7.47, "r²SCAN-D4": 7.35, "B2GP-PLYP-D3(BJ)": 7.61, "CCSD(T)": 7.73}, "agreement": "They agree on its sign, and span 0.38 eV (5% of ωB97M-V's).", "of_which_eV": {"zero-point": -0.03, "spin–orbit": 0.0}}, "the_ion's_relaxation_from_the_neutral's_structure_in_ωB97M-V_eV": -0.74, "the_orbital_that_is_emptied_in_ωB97M-V": {"percent_on": {"C 2p": 57, "Sc 3d": 15, "H 1s": 15, "beyond the free atoms' filled and partly filled shells": 7}, "rms_radius_Å": 1.7, "without_that_electron_it_is_a": "doublet"}}, "attachment": {"vertical_electron_affinity": {"eV": {"ωB97M-V": 0.69, "PBE0-D3(BJ)": 0.74, "r²SCAN-D4": 0.76, "B2GP-PLYP-D3(BJ)": 0.62, "CCSD(T)": 0.66}, "agreement": "They agree on its sign, and span 0.14 eV (20% of ωB97M-V's).", "of_which_eV": {"spin–orbit": 0.0}}, "adiabatic_electron_affinity": {"eV": {"ωB97M-V": 1.22, "PBE0-D3(BJ)": 1.19, "r²SCAN-D4": 1.18, "B2GP-PLYP-D3(BJ)": 1.12, "CCSD(T)": 1.11}, "agreement": "They agree on its sign, and span 0.11 eV (9% of ωB97M-V's).", "of_which_eV": {"zero-point": 0.05, "spin–orbit": 0.0}}, "anion's_vertical_detachment_energy": {"eV": {"ωB97M-V": 1.6, "PBE0-D3(BJ)": 1.58, "r²SCAN-D4": 1.58, "B2GP-PLYP-D3(BJ)": 1.51, "CCSD(T)": 1.52}, "agreement": "They agree on its sign, and span 0.09 eV (6% of ωB97M-V's).", "of_which_eV": {"spin–orbit": 0.0}}, "the_ion's_relaxation_from_the_neutral's_structure_in_ωB97M-V_eV": -0.49, "the_extra_electron's_orbital_in_the_relaxed_anion_in_ωB97M-V": {"percent_on": {"Sc 3d": 57, "Sc 4s": 26, "beyond the free atoms' filled and partly filled shells": 15}, "rms_radius_Å": 1.7, "without_that_electron_it_is_a": "singlet"}}, "breaking": {"a_threshold_is": "The least energy that an electron has to bring, for two parts at rest in their lowest forms. An ion can appear later than that, since no barrier or rate of breaking is calculated, and attachment happens only at the molecule's resonances, which aren't calculated either. A negative threshold means that the step gives out energy. To break a bond into neutrals or an ion pair, an electron usually has to excite the molecule first, which can take several eV more than the energy given. Only the breaks that are listed were calculated, and another, such as one within a ligand or the loss of H2 or HX, may need less.", "breaks": [{"parts": [{"species": "ScCl2", "name": "scandium dichloride", "spins": {"ScCl2": "doublet", "ScCl2⁺": "singlet", "ScCl2⁻": "singlet"}, "in_ωB97M-V_eV": {"adiabatic ionisation energy": 7.17, "adiabatic electron affinity": 1.57}}, {"species": "tBu", "name": "tert-butyl radical", "spins": {"tBu": "doublet", "tBu⁺": "singlet", "tBu⁻": "singlet"}, "in_ωB97M-V_eV": {"adiabatic ionisation energy": 6.61, "adiabatic electron affinity": -0.14}}], "thresholds": [{"bond dissociation energy at 0 K": "Sc(tBu)Cl2 → ScCl2 + tBu", "eV": {"ωB97M-V": 2.57, "PBE0-D3(BJ)": 2.61, "r²SCAN-D4": 2.53, "B2GP-PLYP-D3(BJ)": 2.79, "CCSD(T)": 3.05}, "agreement": "They agree on its sign, and span 0.52 eV (20% of ωB97M-V's).", "of_which_eV": {"zero-point": -0.09, "spin–orbit": 0.0}}, {"dissociative ionisation": "e⁻ + Sc(tBu)Cl2 → ScCl2⁺ + tBu + 2 e⁻", "eV": {"ωB97M-V": 9.75, "PBE0-D3(BJ)": 9.63, "r²SCAN-D4": 9.47, "B2GP-PLYP-D3(BJ)": 9.81, "CCSD(T)": 9.97}, "agreement": "They agree on its sign, and span 0.50 eV (5% of ωB97M-V's).", "of_which_eV": {"zero-point": -0.07, "spin–orbit": 0.0}, "dissociation_energy_of_Sc(tBu)Cl2⁺_into_these_in_ωB97M-V_eV": 2.09}, {"dissociative ionisation": "e⁻ + Sc(tBu)Cl2 → ScCl2 + tBu⁺ + 2 e⁻", "eV": {"ωB97M-V": 9.19, "PBE0-D3(BJ)": 9.36, "r²SCAN-D4": 9.31, "B2GP-PLYP-D3(BJ)": 9.51, "CCSD(T)": 9.86}, "agreement": "They agree on its sign, and span 0.67 eV (7% of ωB97M-V's).", "of_which_eV": {"zero-point": -0.08, "spin–orbit": 0.0}, "dissociation_energy_of_Sc(tBu)Cl2⁺_into_these_in_ωB97M-V_eV": 1.54}, {"dissociative attachment": "e⁻ + Sc(tBu)Cl2 → ScCl2⁻ + tBu", "eV": {"ωB97M-V": 1.01, "PBE0-D3(BJ)": 1.11, "r²SCAN-D4": 1.09, "B2GP-PLYP-D3(BJ)": 1.17, "CCSD(T)": 1.29}, "agreement": "They agree on its sign, and span 0.28 eV (28% of ωB97M-V's).", "of_which_eV": {"zero-point": -0.09, "spin–orbit": 0.0}, "dissociation_energy_of_Sc(tBu)Cl2⁻_into_these_in_ωB97M-V_eV": 2.23}, {"dissociative attachment": "e⁻ + Sc(tBu)Cl2 → ScCl2 + tBu⁻", "eV": {"ωB97M-V": 2.71, "PBE0-D3(BJ)": 2.86, "r²SCAN-D4": 2.76, "B2GP-PLYP-D3(BJ)": 2.94, "CCSD(T)": 3.07}, "agreement": "They agree on its sign, and span 0.36 eV (13% of ωB97M-V's).", "of_which_eV": {"zero-point": -0.15, "spin–orbit": 0.0}, "dissociation_energy_of_Sc(tBu)Cl2⁻_into_these_in_ωB97M-V_eV": 3.94}, {"ion pair": "e⁻ + Sc(tBu)Cl2 → ScCl2⁻ + tBu⁺ + e⁻", "eV": {"ωB97M-V": 7.62, "PBE0-D3(BJ)": 7.86, "r²SCAN-D4": 7.87, "B2GP-PLYP-D3(BJ)": 7.88, "CCSD(T)": 8.1}, "agreement": "They agree on its sign, and span 0.48 eV (6% of ωB97M-V's).", "of_which_eV": {"zero-point": -0.09, "spin–orbit": 0.0}}]}, {"parts": [{"species": "Sc(tBu)Cl", "name": "(tert-butyl)chloroscandium", "spins": {"Sc(tBu)Cl": "doublet", "Sc(tBu)Cl⁺": "singlet", "Sc(tBu)Cl⁻": "singlet"}, "in_ωB97M-V_eV": {"adiabatic ionisation energy": 5.74, "adiabatic electron affinity, to Sc(tBu)Cl⁻ (rearranged)": 0.92}, "notes": ["Sc(tBu)Cl has 2 further Sc–H contacts at a bonding distance (2.31 Å).", "Sc(tBu)Cl⁻ has 2 stretched or broken Sc–H bonds (3.26, 3.30 Å).", "In the search's def2-SVP, the lowest form with the neutral's bonds is a triplet 0.4 eV higher, which may not be a minimum."]}, {"species": "Cl", "name": "chlorine atom", "spins": {"Cl": "doublet", "Cl⁺": "triplet", "Cl⁻": "singlet"}, "in_ωB97M-V_eV": {"adiabatic ionisation energy": 12.99, "adiabatic electron affinity": 3.59}}], "thresholds": [{"bond dissociation energy at 0 K": "Sc(tBu)Cl2 → Sc(tBu)Cl + Cl", "eV": {"ωB97M-V": 5.37, "PBE0-D3(BJ)": 5.3, "r²SCAN-D4": 5.4, "B2GP-PLYP-D3(BJ)": 5.41, "CCSD(T)": 5.44}, "agreement": "They agree on its sign, and span 0.14 eV (3% of ωB97M-V's).", "of_which_eV": {"zero-point": -0.05, "spin–orbit": -0.04}}, {"dissociative ionisation": "e⁻ + Sc(tBu)Cl2 → Sc(tBu)Cl⁺ + Cl + 2 e⁻", "eV": {"ωB97M-V": 11.11, "PBE0-D3(BJ)": 11.03, "r²SCAN-D4": 11.08, "B2GP-PLYP-D3(BJ)": 11.15, "CCSD(T)": 11.2}, "agreement": "They agree on its sign, and span 0.17 eV (2% of ωB97M-V's).", "of_which_eV": {"zero-point": -0.03, "spin–orbit": -0.04}, "dissociation_energy_of_Sc(tBu)Cl2⁺_into_these_in_ωB97M-V_eV": 3.46}, {"dissociative ionisation": "e⁻ + Sc(tBu)Cl2 → Sc(tBu)Cl + Cl⁺ + 2 e⁻", "eV": {"ωB97M-V": 18.35, "PBE0-D3(BJ)": 18.27, "r²SCAN-D4": 18.42, "B2GP-PLYP-D3(BJ)": 18.3, "CCSD(T)": 18.34}, "agreement": "They agree on its sign, and span 0.15 eV (1% of ωB97M-V's).", "of_which_eV": {"zero-point": -0.05, "spin–orbit": -0.01}, "dissociation_energy_of_Sc(tBu)Cl2⁺_into_these_in_ωB97M-V_eV": 10.7}, {"dissociative attachment": "e⁻ + Sc(tBu)Cl2 → Sc(tBu)Cl⁻ (rearranged) + Cl", "eV": {"ωB97M-V": 4.45, "PBE0-D3(BJ)": 4.44, "r²SCAN-D4": 4.52, "B2GP-PLYP-D3(BJ)": 4.62, "CCSD(T)": 4.39}, "agreement": "They agree on its sign, and span 0.23 eV (5% of ωB97M-V's).", "of_which_eV": {"zero-point": -0.07, "spin–orbit": -0.04}, "dissociation_energy_of_Sc(tBu)Cl2⁻_into_these_in_ωB97M-V_eV": 5.67}, {"dissociative attachment": "e⁻ + Sc(tBu)Cl2 → Sc(tBu)Cl + Cl⁻", "eV": {"ωB97M-V": 1.78, "PBE0-D3(BJ)": 1.78, "r²SCAN-D4": 1.82, "B2GP-PLYP-D3(BJ)": 1.9, "CCSD(T)": 1.92}, "agreement": "They agree on its sign, and span 0.14 eV (8% of ωB97M-V's).", "of_which_eV": {"zero-point": -0.05, "spin–orbit": 0.0}, "dissociation_energy_of_Sc(tBu)Cl2⁻_into_these_in_ωB97M-V_eV": 3.0}, {"ion pair": "e⁻ + Sc(tBu)Cl2 → Sc(tBu)Cl⁺ + Cl⁻ + e⁻", "eV": {"ωB97M-V": 7.53, "PBE0-D3(BJ)": 7.51, "r²SCAN-D4": 7.51, "B2GP-PLYP-D3(BJ)": 7.64, "CCSD(T)": 7.68}, "agreement": "They agree on its sign, and span 0.17 eV (2% of ωB97M-V's).", "of_which_eV": {"zero-point": -0.03, "spin–orbit": 0.0}}]}], "notes": ["In ωB97M-V the lowest dissociative ionisation here is e⁻ + Sc(tBu)Cl2 → ScCl2 + tBu⁺ + 2 e⁻, at 9.19 eV. It's the lowest in the other methods too.", "In ωB97M-V the lowest dissociative attachment here is e⁻ + Sc(tBu)Cl2 → ScCl2⁻ + tBu, at 1.01 eV. It's the lowest in the other methods too."]}, "structures": [{"species": "Sc(tBu)Cl2", "spin": "singlet", "in_ωB97X-D3(BJ)": {"parts": [{"part": "Sc", "count": 1, "Hirshfeld_charge_e": 0.58}, {"part": "tBu", "count": 1, "distances_Å": {"Sc–C": 2.108}, "Hirshfeld_charge_e": -0.02}, {"part": "Cl", "count": 2, "distances_Å": {"Sc–Cl": 2.312}, "Hirshfeld_charge_e": -0.28}], "angles_degrees": {"C–Sc–Cl": [115], "Cl–Sc–Cl": [129]}, "zero_point_energy_eV": 3.328, "atoms_Å": "Sc 0.000 0.000 0.000; C 0.395 0.190 -3.104; C 0.990 -0.383 -1.821; C 1.990 0.601 -1.180; C 1.613 -1.762 -2.010; H -0.074 1.175 -2.944; H 1.164 0.312 -3.892; H -0.381 -0.480 -3.508; H 1.538 1.603 -0.994; H 2.400 0.219 -0.215; H 2.878 0.802 -1.801; H 0.867 -2.479 -2.389; H 2.013 -2.173 -1.068; H 2.444 -1.739 -2.742; Cl 0.400 -1.546 1.672; Cl -1.614 1.654 -0.079"}}, {"species": "Sc(tBu)Cl2⁺", "spin": "doublet", "⟨S²⟩_in_ωB97M-V": 0.75, "starts_relaxed": {"by the learned potential": 22, "by DFT": 3}, "in_ωB97X-D3(BJ)": {"parts": [{"part": "Sc", "count": 1, "Hirshfeld_charge_e": 0.68, "Hirshfeld_spin": 0.15}, {"part": "tBu", "count": 1, "distances_Å": {"Sc–C": 2.321}, "Hirshfeld_charge_e": 0.64, "Hirshfeld_spin": 0.83}, {"part": "Cl", "count": 1, "distances_Å": {"Sc–Cl": 2.225}, "Hirshfeld_charge_e": -0.16, "Hirshfeld_spin": 0.0}, {"part": "Cl", "count": 1, "distances_Å": {"Sc–Cl": 2.237}, "Hirshfeld_charge_e": -0.16, "Hirshfeld_spin": 0.02}], "angles_degrees": {"C–Sc–Cl": [106, 128], "Cl–Sc–Cl": [126]}, "zero_point_energy_eV": 3.297, "atoms_Å": "Sc 0.000 0.000 0.000; C 1.085 -1.496 1.731; C 0.258 -2.203 0.684; C 0.827 -2.351 -0.704; C -0.877 -3.068 1.113; H 0.467 -1.087 2.551; H 1.772 -0.711 1.335; H 1.788 -2.206 2.208; H 0.053 -2.589 -1.452; H 1.446 -1.491 -1.057; H 1.557 -3.184 -0.728; H -0.488 -4.065 1.404; H -1.600 -3.230 0.299; H -1.400 -2.656 1.988; Cl -2.164 0.454 0.250; Cl 1.568 1.426 -0.717"}}, {"species": "Sc(tBu)Cl2⁻", "spin": "doublet", "⟨S²⟩_in_ωB97M-V": 0.75, "starts_relaxed": {"by the learned potential": 22, "by DFT": 3}, "in_ωB97X-D3(BJ)": {"parts": [{"part": "Sc", "count": 1, "Hirshfeld_charge_e": 0.24, "Hirshfeld_spin": 0.91}, {"part": "tBu", "count": 1, "distances_Å": {"Sc–C": 2.27}, "Hirshfeld_charge_e": -0.43, "Hirshfeld_spin": 0.05}, {"part": "Cl", "count": 2, "distances_Å": {"Sc–Cl": 2.415}, "Hirshfeld_charge_e": -0.4, "Hirshfeld_spin": 0.02}], "angles_degrees": {"C–Sc–Cl": [113, 117], "Cl–Sc–Cl": [130]}, "zero_point_energy_eV": 3.283, "atoms_Å": "Sc 0.000 0.000 0.000; C 0.221 0.105 -3.105; C 1.114 -0.350 -1.947; C 2.443 0.405 -1.999; C 1.373 -1.854 -2.081; H 0.024 1.192 -3.077; H 0.686 -0.112 -4.098; H -0.761 -0.403 -3.095; H 2.302 1.497 -1.910; H 3.122 0.106 -1.180; H 2.989 0.223 -2.957; H 0.438 -2.441 -2.027; H 2.039 -2.233 -1.284; H 1.859 -2.106 -3.054; Cl -2.076 -1.227 0.136; Cl 1.001 1.540 1.566"}}], "notes_on_the_results": {"doubts": ["ωB97M-V is 0.67 eV from CCSD(T) for e⁻ + Sc(tBu)Cl2 → ScCl2 + tBu⁺ + 2 e⁻ (and over 0.35 eV for 3 more thresholds), so the main value is unsure.", "In the reference determinant of CCSD(T), ScCl2⁻ is a mixture of spins (⟨S²⟩ is 0.34, against 0.00 for a pure singlet), which makes CCSD(T) less sure.", "In the reference determinant of CCSD(T), Sc(tBu)Cl⁻ is a mixture of spins (⟨S²⟩ is 0.64, against 0.00 for a pure singlet), which makes CCSD(T) and B2GP-PLYP-D3(BJ) less sure."]}, "run_times": ["ωB97X-D3(BJ) relaxations of a neutral species, with its vibrations, and its single points in four functionals and with spin–orbit coupling, and its ions at that structure, its Hartree–Fock orbitals and its dipole in small fields, in PySCF, 2 runs (15 to 16 atoms): 1,012 to 1,374 s each on 8 vCPUs (Intel Xeon).", "CCSD(T) in a quadruple-zeta basis, in PySCF, 6 runs (16 atoms): 722 to 10,698 s each on 32 vCPUs (AMD EPYC, Intel Xeon).", "search over the ions' shapes, conformers and spins, with the learned potential OrbMol-v2, 4 runs (3 to 16 atoms): 20 to 91 s each on 4 vCPUs (AMD EPYC).", "ωB97X-D3(BJ) relaxations of a cation, with its vibrations, and its single points in four functionals and with spin–orbit coupling, in PySCF, 2 runs (15 to 16 atoms): 486 to 1,062 s each on 8 vCPUs (AMD EPYC, Intel Xeon).", "ωB97X-D3(BJ) relaxations of an anion, with its vibrations, and its single points in four functionals and with spin–orbit coupling, in PySCF, 2 runs (15 to 16 atoms): 1,133 to 2,026 s each on 8 vCPUs (AMD EPYC).", "ωB97X-D3(BJ) relaxations of a neutral species, with its vibrations, and its single points in four functionals and with spin–orbit coupling, and its ions at that structure, its Hartree–Fock orbitals and its dipole in small fields, in PySCF, 3 runs (1 to 13 atoms): 20 to 488 s each on 4 vCPUs (AMD EPYC).", "CCSD(T) in a quadruple-zeta basis, in PySCF, 6 runs (3 to 13 atoms): 47 to 475 s each on 8 vCPUs (AMD EPYC).", "ωB97X-D3(BJ) relaxations of a cation, with its vibrations, and its single points in four functionals and with spin–orbit coupling, in PySCF, 3 runs (1 to 13 atoms): 14 to 175 s each on 4 vCPUs (AMD EPYC).", "ωB97X-D3(BJ) relaxations of an anion, with its vibrations, and its single points in four functionals and with spin–orbit coupling, in PySCF, 3 runs (1 to 13 atoms): 13 to 475 s each on 4 vCPUs (AMD EPYC).", "search over shapes, conformers and spins, with the learned potential OrbMol-v2 (15 atoms): 44 s on 4 vCPUs (AMD EPYC).", "CCSD(T) in a quadruple-zeta basis, in PySCF, 6 runs (15 atoms): 269 to 5,778 s each on 16 vCPUs (AMD EPYC, Intel Xeon).", "CCSD(T) in a quadruple-zeta basis, in PySCF, 3 runs (1 atoms): 6 to 10 s each on 4 vCPUs (AMD EPYC)."]}